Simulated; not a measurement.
{"formula": "Sc4HfN4", "space_group": "R-3m", "property": "electron–phonon coupling and superconductivity", "method": {"name": "Harmonic phonons and their coupling to the electrons by linear response in PBEsol, with spin–orbit coupling, and then the isotropic Eliashberg equations, with an assumed μ* of 0.13, the conventional value (arXiv:cond-mat/9604124), which we take at the phonons' root mean square energy", "program": "dft", "known_error": "In our tests on 11 heavy superconductors it gave 0.4 to 3.4 times the measured transition temperatures, and typically 0.8 times."}, "notes": ["The mesh of phonons stands for a supercell 13 Å wide. The electrons' smearing of 0.4 eV, with which the phonons were calculated, can hide a weak charge-density wave. For the sums over the Fermi surface, the phonons and their coupling were interpolated onto a much denser mesh.", "A transition temperature of zero means that none was found down to 0.1 K.", "Our own script gets the gap at 0 K, which is Δ and not 2Δ, from the isotropic transition by Mitrović's fit, the coherence length from that gap, and the penetration depth from λ and the plasma energy, as means over directions for a crystal without defects.", "It's in PBEsol since we don't run r²SCAN's linear response with spin–orbit coupling."], "caution": "Some of these results are doubtful; see the notes after them.", "structure": {"cell": {"a": 3.2, "c": 39.372}, "sites": [["Sc", "6c", 0, 0, 0.204], ["Sc", "6c", 0, 0, 0.3995], ["Hf", "3a", 0, 0, 0], ["N", "6c", 0, 0, 0.0999], ["N", "6c", 0, 0, 0.3012]], "relaxed_in": "r²SCAN", "starting_structure": "a calculated one, made by putting other elements into a structure from the Materials Project or the Crystallography Open Database and relaxing it with the learned potential PET-OMat"}, "values": {"electron_phonon_coupling_lambda": 0.34, "lambda_by_the_element_that_moves": {"Sc": 0.16, "Hf": 0.03, "N": 0.15}, "three_lowest_branches_share_of_lambda_percent": 9, "most_strongly_coupled_share_of_the_zone_that_gives_half_of_lambda_percent": 42, "superconducting_temperature_K": 0.16, "superconducting_temperature_at_other_mu_star_K": {"0.10": 0.57, "0.16": 0}, "superconducting_temperature_anisotropic_K": 0.18, "superconducting_temperature_by_mcmillans_formula_K": 0.18, "superconducting_temperature_by_allen_and_dynes_formula_K": 0.18, "superconducting_gap_meV": 0.024, "london_penetration_depth_nm": 61, "coherence_length_nm": 2900, "sommerfeld_coefficient_with_phonon_enhancement_mJ_per_K2_per_mol_of_formula_units": 9.9, "states_of_both_spins_at_fermi_level_per_eV_per_atom": 0.35, "plasma_energy_eV": 3.8, "root_mean_square_fermi_speed_1e6_m_per_s": 0.44, "coupling_weighted_logarithmic_mean_phonon_energy_meV": 40, "coupling_weighted_root_mean_square_phonon_energy_meV": 47, "lambda_times_mean_square_phonon_energy_meV2": 740, "phonon_energy_below_which_half_of_lambda_lies_meV": 40, "highest_phonon_energy_meV": 73}, "ground_state": {"method": "r²SCAN", "program": "dft", "energy_above_hull_meV_per_atom": 47, "magnetic_order": "none"}, "notes_on_the_results": {"notes": ["The values aren't for the structure given, but for the one to which it relaxes again in PBEsol without spin–orbit coupling, where its volume is 2.1% smaller.", "The anisotropic transition temperature is from equations that let the gap vary over the Fermi surface, and follow the density of states away from the Fermi level. At a quarter of that temperature, the middle 90% of the states at the Fermi level have gaps of 0.023 to 0.032 meV, a spread of 34% of their mean. With a transition under 1 K, that spread is unsure, and isn't among the values.", "With an eighth of the points on the mesh for the Fermi surface, λ comes out within 1%, and the transition within 0.1 K. The full mesh's density of states is within 3% of the converged one. The phonons' own mesh wasn't refined. At q = (0, 0, 1.5) and q = (0.5, 0, 0.5) in the reciprocal axes of the cell that is given, where a distortion would double the primitive cell, the phonons are merely interpolated, so an instability there could be missed."]}, "run_times": {"this_property": ["PBEsol single point, 2 runs (9 atoms): 5 s (100 k-points) and 10 s (1,024 k-points) on 4 vCPUs (Intel Xeon).", "PBEsol relaxation (9 atoms, 361 k-points, 6 steps): 9 s on 4 vCPUs (Intel Xeon).", "PBEsol relaxation (9 atoms, 1,024 k-points, 4 steps): 6 s on 16 vCPUs (AMD EPYC).", "PBEsol+SOC DFPT electron–phonon coupling with its ground state, Boltzmann resistivity and Eliashberg equations (9 atoms, 432 k-points, 16-point q-mesh, 8,192-point fine k- and q-mesh): 99 min on 60 vCPUs (Intel Xeon).", "Together these used 99 vCPU-hours."]}}